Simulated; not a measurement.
{"formula": "Li2Ga7", "space_group": "Cm", "property": "effective masses", "method": {"name": "r²SCAN without spin–orbit coupling or phonons, as the bare bands' conductivity masses, averaged over each edge's carriers at 300 K", "program": "The DFT code and BoltzTraP2 26.3.1", "known_error": "In our tests against HSE06 with spin–orbit coupling, r²SCAN's mean masses were 8% off for the electrons of 12 semiconductors and 13% off for the holes of nine, which were mostly too light."}, "notes": ["A carrier's mass is the harmonic mean over directions.", "The distance to the next band is the least at one k-point, among the states within 0.1 eV of the edge.", "Coordinates of k are in the reciprocal axes of the conventional cell."], "caution": "The crystal's structure or ground state is in some doubt; see the notes after the results.", "values": {"electron_mass_mₑ": 0.27, "electron_masses_by_direction_mₑ": {"along a": 0.16, "along b": 0.31, "normal to the ab plane": 0.61}, "electron_density_of_states_mass_mₑ": 0.68, "effective_density_of_conduction_states_at_300_K_per_cm3": 1.4e+19, "conduction_bottom_at": "zone-boundary point k = (0.5, 0.5, 0)", "distance_to_the_next_conduction_band_eV": 0.51, "hole_mass_mₑ": 0.2, "hole_masses_by_direction_mₑ": {"along b": 0.1, "at 6° from the normal to the ab plane": 0.26, "at 6° from a": 0.72}, "hole_density_of_states_mass_mₑ": 0.31, "effective_density_of_valence_states_at_300_K_per_cm3": 4.4e+18, "valence_top_at": "Γ", "distance_to_the_next_valence_band_eV": 0.03}, "structure": {"cell": {"a": 12.177, "b": 8.37, "c": 7.361, "beta": 114.98}, "sites": [["Li", "2a", 0, 0, 0], ["Li", "2a", 0.2366, 0, 0.8625], ["Li", "4b", 0.3096, 0.3, 0.486], ["Ga", "2a", 0.0403, 0, 0.4451], ["Ga", "2a", 0.2089, 0, 0.3044], ["Ga", "2a", 0.4239, 0, 0.5625], ["Ga", "2a", 0.6096, 0, 0.2023], ["Ga", "2a", 0.6333, 0, 0.548], ["Ga", "2a", 0.8239, 0, 0.1822], ["Ga", "4b", 0.0632, 0.2408, 0.6643], ["Ga", "4b", 0.176, 0.2433, 0.0782], ["Ga", "4b", 0.2846, 0.3379, 0.8588], ["Ga", "4b", 0.4541, 0.1582, 0.889]], "relaxed_in": "r²SCAN", "starting_structure": "a calculated one from the Materials Project"}, "ground_state": {"method": "r²SCAN", "program": "dft", "energy_above_hull_meV_per_atom": 0, "magnetic_order": "none"}, "notes_on_the_results": {"notes": ["The remaining notes are on the crystal's structure and ground state.", "The crystal's relaxation moved far from the starting structure.", "In r²SCAN, a gap as narrow as this crystal's is often half the real one, or less."]}, "run_times": {"this_property": ["r²SCAN single point with band energies, 6 runs (18 atoms, 75 k-points): from 33 s (bands at 48 k-points) to 1.7 min (bands at 320 k-points) on 16 vCPUs (Intel Xeon), summing to 6.9 min.", "BoltzTraP2, band interpolation and Boltzmann transport (18 atoms, 4 bands, 815 irreducible k-points): 23 s on 4 vCPUs (Intel Xeon).", "Together these used 1.9 vCPU-hours."]}}